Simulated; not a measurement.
{"fragment": "CF3CHO", "formula": "C2HOF3", "face": "Ir(111)", "about": "Part of a network of reactions for the thermal atomic layer deposition of Ir on itself. The slab was cut from the crystal at rev-vdW-DF2's lattice (a = 3.859 Å), and is 11.1 Å thick, with its lowest 67% of atoms held. In rev-vdW-DF2's tests of this slab with Cl, CO and an adatom, a finer k-mesh than the energies' moved an energy of adsorption by up to 0.02 eV (1.0%), a wider cell (where the site was the same) by 0.05 eV (2.3%), and more held layers by 0.06 eV (2.9%), where the percentages are of those energies' mean size.", "method": "Plane-wave PAW DFT. rev-vdW-DF2 made the structures and vibrations, from starts that learned potentials proposed, and r²SCAN+rVV10, optB88-vdW and RPBE are single points on those structures. optB88-vdW is close kin to rev-vdW-DF2, so their agreement shows little, and RPBE has no dispersion, so it binds large fragments too weakly. A star marks what is adsorbed. Each fragment is alone in its cell on a clean face, where a film that grows is crowded and rough. Energies are electronic, with no zero-point energy unless they say so. The slab is Ir96, with its lowest 64 atoms held, in a cell of 1.03 nm² by 27.5 Å, with a dipole correction. Its k-mesh is 2×2 shifted for structures and 3×3 shifted for energies, which are extrapolated from a Gaussian smearing of 0.2 eV. Each energy had a search for lower electronic states. rev-vdW-DF2's also tested for a magnet, and the other methods have spin only where it found one. Free molecules and solids were relaxed in rev-vdW-DF2 too, in cells and meshes of their own, and each method has one cutoff for them and the slab. Atoms count as bonded within 1.22 times the sum of their covalent radii plus 0.1 Å, and hollows of different stacking aren't told apart. Wavenumbers are with the slab held still, so by the reduced mass the stretch of a bond to one of its atoms is too low, by up to about half where that atom is much the lighter.", "search": "The learned potential PET-MAD relaxed 112 starts, which were made by docking it at random sites. It then tried 96 changes to the lowest. Another learned potential relaxed 144 more starts. DFT relaxed 4 of the proposed structures.", "known_errors": ["Against 9 binding energies of H, O and small molecules on Ru, Rh and Ir, derived from measurements, the mean absolute error was 0.33 eV (29% of the mean size) in rev-vdW-DF2, 0.49 (43%) in r²SCAN+rVV10, 0.33 (29%) in optB88-vdW and 0.29 (25%) in RPBE. In rev-vdW-DF2, all of them were too strong. RPBE's error is mostly that of NH₃ and two alkanes, which it binds too weakly or not at all. In rev-vdW-DF2, 7 differences between them of over 0.2 eV (0.61 on average) were 25% off, and 100% had the right sign. So rev-vdW-DF2 missed our pass mark (0.2 eV and 25%, with differences under 50% off and 85% right in sign). Trends between faces are barely tested. No measured case had a halogen, a precursor or a large ligand, or was on Mo or a compound.", "A random 75 early fragments were searched again, about three times as hard and from another seed. In rev-vdW-DF2 that found a state over 0.1 eV lower (3% of a mean formation energy) in 6 of them, by at most 0.8 eV. The larger ones among them had had about 50 to 65 starts on PET-MAD, where later ones have 112."], "adsorption_energy_eV": {"reaction": "CF3CHO(g) → CF3CHO*", "rev-vdW-DF2": -1.14, "r²SCAN+rVV10": -1.5, "optB88-vdW": -1.15, "RPBE": -0.02, "range": "1.48 eV, 155% of their mean size (0.36 eV without RPBE)", "signs": "too near zero to tell"}, "formation_energy_eV": {"reaction": "H2O(g) + 2 CH4(g) + 3 HF(g) → CF3CHO* + 6 H2(g)", "rev-vdW-DF2": 3.66, "r²SCAN+rVV10": 3.67, "optB88-vdW": 3.53, "RPBE": 5.29, "range": "1.76 eV, 44% of their mean size (0.14 eV without RPBE)", "signs": "agree"}, "desorption": {"about": "Whole, by detailed balance with an ideal gas, assuming that every collision sticks with no barrier, on 15 sites a nm². It may react sooner. The adsorbate's atoms vibrate harmonically on a rigid slab, with imaginary modes and those under 50 cm⁻¹ raised to that, which understates the entropy of what is loosely bound.", "°C": [200, 300, 400], "rev-vdW-DF2_zero_point_change_on_adsorbing_eV": 0.04, "free_energy_of_adsorption_at_10_Pa_eV": {"rev-vdW-DF2": [0.29, 0.58, 0.86], "r²SCAN+rVV10": [-0.07, 0.22, 0.5], "optB88-vdW": [0.28, 0.57, 0.85]}, "log10_rate_constant_per_s": {"rev-vdW-DF2": [7.0, 9.0, 10.3], "r²SCAN+rVV10": [3.2, 5.8, 7.6], "optB88-vdW": [6.9, 8.9, 10.2], "range": [3.8, 3.2, 2.7]}, "unbound_at_this_structure_or_too_weakly_bound_for_a_rate_in": ["RPBE"]}, "in_rev-vdW-DF2": {"bonded": "O to 2 Ir; C to 1 Ir", "bonds_to_the_slab_Å": {"O1–Ir(s)": [2.19, 2.21], "C2–Ir(s)": [2.1]}, "own_bonds_Å": {"O1–C2": 1.42, "C2–H3": 1.1, "C2–C4": 1.53, "C4–F5": 1.35, "C4–F6": 1.36, "C4–F7": 1.35}, "bader_charge_e": -0.6, "bader_charges_e": {"O1": -0.88, "C2": 0.38, "H3": 0.06, "C4": 1.73, "F5": -0.63, "F6": -0.64, "F7": -0.61}, "work_function_eV": {"clean": 5.75, "with_it": 5.91}, "d_band_centre_of_the_bonded_atoms_when_clean_eV": -2.13, "largest_move_of_a_slab_atom_Å": 0.09, "wavenumbers_cm-1": "51 55 62 142 182 240 273 400 447 489 541 641 672 819 919 1024 1094 1111 1180 1304 2931", "poses_and_their_eV_above_it_on_the_structures_mesh": [["O to 2 Ir; C to 1 Ir", 0.0], ["O to 1 Ir; C to 1 Ir", 0.04], ["O to 1 Ir; C to 1 Ir", 0.05]], "structure_Å": "O1 0.00 0.00 1.75; C2 -0.07 -1.40 2.02; H3 -1.06 -1.63 2.46; C4 0.95 -1.81 3.08; F5 0.84 -3.14 3.33; F6 2.25 -1.56 2.75; F7 0.72 -1.15 4.24; Ir(s) 1.37 0.27 0.05; Ir(s) -1.34 0.27 0.05; Ir(s) 0.03 -2.18 0.08"}, "run_times": ["a search for a fragment's poses with the learned potential PET-MAD (103 atoms): 767 s on 16 vCPUs (AMD EPYC).", "relaxations with a learned potential, and not DFT (103 atoms): 15 s on one shared H100.", "rev-vdW-DF2 relaxation of a slab, 5 runs (96 to 103 atoms): 58 to 618 s each on 16 vCPUs (AMD EPYC, Intel Xeon).", "rev-vdW-DF2 single point on a slab, with a search for lower electronic states, 4 runs (96 to 103 atoms): 30 to 1,479 s each on 16 vCPUs (AMD EPYC, Intel Xeon).", "r²SCAN+rVV10 single point on a slab, with a search for lower electronic states, 2 runs (96 to 103 atoms): 206 to 614 s each on 16 vCPUs (AMD EPYC, Intel Xeon).", "optB88-vdW single point on a slab, with a search for lower electronic states, 2 runs (96 to 103 atoms): 52 to 87 s each on 16 vCPUs (AMD EPYC).", "RPBE single point on a slab, with a search for lower electronic states, 2 runs (96 to 103 atoms): 39 to 186 s each on 16 vCPUs (AMD EPYC, Intel Xeon).", "rev-vdW-DF2 force constants of an adsorbate by finite differences in the DFT code, 2 runs (103 atoms): 594 to 921 s each on 16 vCPUs (AMD EPYC, Intel Xeon)."]}